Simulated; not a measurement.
{"formula": "Ti3MnRh4", "space_group": "P4/mmm", "property": "magnetic ground state among collinear orders", "method": {"name": "r²SCAN", "program": "dft", "known_error": "On metals of V to Ni other than oxides and halides in our tests, it told rightly whether a magnet has a net moment or is an antiferromagnet in 82 of 96, made strong magnets' net moments 14% too large on average, and gave moments to 13 of 22 that have no magnetic order. Its competing phases and elements may have used any of our builds. Put on one zero, their energies agreed within 0.13 meV per atom in nine of ten, but about one magnetic run in fifty ended in another state."}, "notes": ["The moments are spins alone, and a site's is that within a sphere whose radius is about 0.4 of its atom's shortest bond.", "A label such as Ti2 counts that element's sites, in the structure's order.", "Plain r²SCAN's moments in the antiferromagnetic metals that we tested were about right where the measured ones are large, but 1 to 2 μB too high where those are about 2 μB or less. Plain r²SCAN also gives moments, small or large, to many metals that have no magnetic order."], "caution": "Some of these results are doubtful; see the notes after them.", "structure": {"cell": {"a": 4.214, "c": 6.558}, "sites": [["Ti", "1a", 0, 0, 0], ["Ti", "1b", 0, 0, 0.5], ["Ti", "1c", 0.5, 0.5, 0], ["Mn", "1d", 0.5, 0.5, 0.5], ["Rh", "4i", 0, 0.5, 0.2457]], "relaxed_in": "r²SCAN", "starting_structure": "a calculated one from the Alexandria database"}, "values": {"magnetic_order": "antiferromagnetic", "kind_of_order_is_decided_in_this_method": false, "net_moment_μB_per_formula_unit": 0.0, "site_moments_μB": {"Ti2": [0.12, -0.12], "Mn": [4.02, -4.02], "Rh": [0.22, -0.22]}, "list_of_orders": [{"order": "parallel spins", "energy_meV_per_magnetic_atom": 0}, {"order": "the ground state's order (spins opposed in none of the Mn–Mn pairs at 4.23 Å and all at 6.52 Å)", "energy_meV_per_magnetic_atom": 8.9}, {"order": "spins opposed in 1/4 of the Mn–Mn pairs at 4.23 Å and none at 6.52 Å", "energy_meV_per_magnetic_atom": 15.6}, {"order": "spins opposed in all of the Mn–Mn pairs at 4.23 Å and all at 6.52 Å", "energy_meV_per_magnetic_atom": 20}]}, "ground_state": {"method": "r²SCAN", "program": "dft", "energy_above_hull_meV_per_atom": 24}, "notes_on_the_results": {"notes": ["By their coarse meshes of k-points, the list's energies can be several meV off.", "The magnetic order is undecided, since the lowest states are too close to rank with confidence. One of them has a net moment of 4.6 μB per formula unit, and the values are for another. Spins are parallel out to 5.96 Å, and opposed in all of the Mn–Mn pairs at 6.56 Å and in all at 7.80 Å. The spins form alternating (001) layers, 6.6 Å apart.", "This is the lowest state found from seven collinear starts. The list's distances and energies, per Mn, are from rougher runs with fewer k-points, on the structure relaxed from parallel spins. With the two compared states relaxed and with the full k-points, this state lies 0.5 meV per Mn below parallel spins. The list leaves out further states, from +21 up."]}}